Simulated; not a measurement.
{"formula": "Ca6Pd5Au", "space_group": "Immm", "property": "Bader charges", "method": {"name": "r²SCAN, with Bader's analysis of the density", "program": "our DFT code", "known_error": "In our tests on over 100 crystals, our DFT code's and VASP's mean charges of an element differed by 0.01 e in the median, and by about 0.3 e at most, in perchlorates, where our DFT code's match a calculation with all the electrons."}, "notes": ["A Bader charge is not an oxidation state: in a salt it's usually smaller, and in an alloy it also counts how the atoms share the space.", "Our own script averages the atoms' charges, and gives any maximum of the density on a bond between two like atoms of a non-metal or metalloid to those atoms.", "Electrons between the atoms, as in an electride, count as an atom's unless the density has a maximum there.", "The values leave out spin–orbit coupling."], "structure": {"cell": {"a": 4.968, "b": 7.077, "c": 14.9}, "sites": [["Ca", "4g", 0, 0.2459, 0], ["Ca", "8l", 0, 0.252, 0.3313], ["Pd", "2b", 0, 0.5, 0.5], ["Pd", "4i", 0, 0, 0.1662], ["Pd", "4j", 0.5, 0, 0.3334], ["Au", "2c", 0.5, 0.5, 0]], "relaxed_in": "r²SCAN", "starting_structure": "a calculated one from the Alexandria database"}, "values": {"mean_charges_e": {"Ca": 1.34, "Pd": -1.35, "Au": -1.33}, "mean_basin_volumes_Å3": {"Ca": 13.5, "Pd": 29.8, "Au": 31.7}}, "ground_state": {"method": "r²SCAN", "program": "our DFT code", "energy_above_hull_meV_per_atom": 14, "magnetic_order": "none"}, "run_times": {"this_property": ["Our DFT code, r²SCAN single point with Bader charges (12 atoms, 320 k-points): 39 s on 4 vCPUs (AMD EPYC)."]}}